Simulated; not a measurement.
{"formula": "Na2CaEuF8", "space_group": "I-4m2", "property": "orbital make-up of the electronic states", "method": {"name": "r²SCAN, with Löwdin's projections of the states", "program": "our DFT code", "known_error": "In our tests on 61 crystals, our DFT code and VASP agreed within 0.05 eV on a centre and 1 point on a share nine times in ten, but another choice of orbitals often changes a share by 10 to 60% of itself, and typically moves a centre by 0.1 eV, or by 0.3 for an early metal's d and 0.7 for a metal's p."}, "notes": ["Our DFT code projects the states on free atoms' orbitals, made orthogonal by Löwdin's method, and our own script averages over energy, so counts and shares are approximate.", "A shell's centre is the mean energy of the middle 80% of its filled states, over all its element's atoms, and its marks are the means around their 10% and 90% points. Its count includes its share of the bonds, so a formally empty shell has one too.", "What a shell has below the lowest energy that is counted, as in the 2s bands of N, O and F, is left out, so its count can be short.", "Energies are from the valence-band top, and states are counted down to −12 eV. A shell may have gaps between its marks, so its centre is a mean and needn't be a level. Weight in a distant band can pull a mark far out, and the centre too.", "The shares of the highest filled and the lowest empty state are means over any states that are degenerate with them. Those within 0.3 eV can differ, since a flatter band nearby can outweigh that state.", "The rest of the states lies in shells that aren't named, such as most elements' outer s, or in no orbital, as between the atoms. Most metals' empty p shells aren't projected on, so their neighbours' counts and shares take in part of that weight.", "The empty d shell of Ca is projected on for the shares, and not for the counts.", "The d shells of Ca and Eu are wide enough to take in part of the neighbours' states, so their weight in the filled states can be too high.", "These states are calculated without spin–orbit coupling, which would split Eu 4f.", "The remaining notes are on the crystal's structure and ground state.", "r²SCAN puts Eu's filled 4f levels too high, which narrows the gap of a compound of divalent Eu or closes it, and its volume can be 5% too small. It also binds trivalent Eu too weakly, by about 0.6 eV for each Eu atom beyond its usual error, in our test against measurement.", "Beside the open 4f shell of trivalent Ce, Eu or Yb, the gap in r²SCAN usually opens at the 4f levels, and was 4 to 8 times too narrow in our tests on five oxides.", "r²SCAN can choose the wrong magnetic order, or give one to a crystal that really has none."], "caution": "The crystal's structure or ground state is in some doubt; see the notes after the results.", "structure": {"cell": {"a": 5.408, "c": 10.847}, "sites": [["Na", "2a", 0, 0, 0], ["Na", "2c", 0, 0.5, 0.25], ["Ca", "2b", 0, 0, 0.5], ["Eu", "2d", 0, 0.5, 0.75], ["F", "16j", 0.2355, 0.2576, 0.628]], "relaxed_in": "r²SCAN", "starting_structure": "a calculated one from the Alexandria database"}, "values": {"filled_shells": {"Eu 5d": {"electrons_per_atom": 1.0, "centre_eV": -2.46, "lower_mark_eV": -2.9, "upper_mark_eV": -1.8}, "Eu 4f": {"electrons_per_atom": 5.9, "centre_eV": -1.6, "lower_mark_eV": -2.5, "upper_mark_eV": -0.6}, "F 2p": {"electrons_per_atom": 5.6, "centre_eV": -1.46, "lower_mark_eV": -2.6, "upper_mark_eV": -0.4}}, "shares_within_0.3_eV_of_the_valence_band_top_percent": {"F 2p": 89, "Eu 4f": 9, "the rest": 1}, "shares_within_0.3_eV_of_the_conduction_band_bottom_percent": {"Eu 4f": 58, "F 2p": 40, "the rest": 2}, "shares_of_the_highest_filled_state_percent": {"F 2p": 98, "Eu 4f": 2}, "shares_of_the_lowest_empty_state_percent": {"Eu 4f": 72, "F 2p": 26, "the rest": 2}, "other_spins_edge_below_the_valence_band_top_eV": 0.13, "other_spins_edge_above_the_conduction_band_bottom_eV": 4.0, "top_and_bottom_have_opposite_spins": false}, "ground_state": {"method": "r²SCAN", "program": "our DFT code", "energy_above_hull_meV_per_atom": 6, "magnetic_order": "ferromagnetic", "kind_of_order_is_decided_in_this_method": false}, "notes_on_the_results": {"notes": ["The remaining notes are on the crystal's structure and ground state.", "Its Eu has a moment of about 6 μB, which marks it as trivalent, or nearly so. The real trivalent ion has no moment in its ground state, since its orbital moment, which is left out here, cancels its spin. r²SCAN also puts its one empty majority-spin 4f level at or just above the Fermi level, which closes any real gap or makes it far too narrow.", "The magnetic order is undecided, since the lowest states are too close to rank with confidence.", "A distortion to a lower symmetry strains the crystal by up to 0.3% and shifts atoms by up to 0.04 Å, which is averaged out in the structure that is given."]}, "run_times": {"this_property": ["Our DFT code, r²SCAN single point with density of states, 2 runs (12 atoms, 8×8×8 k-mesh, 12×12×12 k-mesh for the density of states, spin-polarised): 2.0 to 2.1 min each on 16 vCPUs (Intel Xeon).", "Of these, the runs added for the analysis of the shells (methods run: r²SCAN) used 32 vCPU-minutes.", "Of these, the runs added for the analysis of the band edges (methods run: r²SCAN) used 34 vCPU-minutes.", "A calculation may also rest on runs that weren't added for it."]}}